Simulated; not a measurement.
{"formula": "YInO3", "space_group": "R-3c", "property": "spin–orbit splittings at the band edges", "method": {"name": "r²SCAN with spin–orbit coupling", "program": "dft", "known_error": "In our tests on 11 semiconductors with no atom heavier than tellurium, r²SCAN's split-off energies were typically 5% under the measured ones (in Carrier and Wei, arXiv:cond-mat/0403409), while its gaps are usually too narrow, and its spin splittings have had only one test against measurement (Sakano et al., arXiv:1205.3005)."}, "notes": ["The bands, and so the gap, were made self-consistent with spin–orbit coupling, with no atom moved.", "The crystal has an inversion, which with time reversal keeps every level twofold, so no band's spins are split.", "Coordinates of k are in the reciprocal axes of the conventional cell.", "The remaining notes are on the crystal's structure and ground state.", "The gap in r²SCAN is typically 20 to 30% too narrow, by our tests."], "caution": "The crystal's structure or ground state is in some doubt; see the notes after the results.", "structure": {"cell": {"a": 5.765, "c": 13.781}, "sites": [["Y", "6a", 0, 0, 0.25], ["In", "6b", 0, 0, 0], ["O", "18e", 0.3769, 0, 0.25]], "relaxed_in": "r²SCAN", "starting_structure": "a guess, made by putting other elements into a known structure and scaling its cell"}, "values": {"r²SCAN_gap_without_the_coupling_eV": 3.46, "r²SCAN_gap_with_the_coupling_eV": 3.46, "valence_top_at": "zone-boundary point k = (0, 0.5, 1)", "conduction_bottom_at": "Γ", "valence_spin_splitting_meV": 0, "valence_spin_splitting_coefficient_α_eV_Å": 0, "conduction_spin_splitting_meV": 0, "conduction_spin_splitting_coefficient_α_eV_Å": 0}, "measured": ["Measured on YInO3 (P63cm): band gap 3.8 eV (powder, diffuse reflectance edge)."], "ground_state": {"method": "r²SCAN", "program": "dft", "energy_above_hull_meV_per_atom": 161, "magnetic_order": "none"}, "notes_on_the_results": {"notes": ["Without the coupling, neither edge is a threefold level that lies clear of the other bands, so no split-off energy is given.", "The remaining notes are on the crystal's structure and ground state.", "Another structure of this formula, a measured one (COD 4031663) in space group P6_3cm, lies 157 meV per atom below the crystal."]}, "run_times": {"this_property": ["r²SCAN+SOC single point with band energies (10 atoms, 4×4×4 k-mesh, with a search for the band edges over many further k-points): 6 s on 16 vCPUs (AMD EPYC)."]}}